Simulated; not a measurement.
{"formula": "KSeF6", "space_group": "R-3m", "property": "effective masses", "method": {"name": "r²SCAN without spin–orbit coupling or phonons, as the bare bands' conductivity masses, averaged over each edge's carriers at 300 K", "program": "The DFT code and BoltzTraP2 26.3.1"}, "notes": ["A carrier's mass is the harmonic mean over directions.", "The distance to the next band is the least at one k-point, among the states within 0.1 eV of the edge.", "The moments are held in their order, which a real crystal may have lost at 300 K. Another order, even of nearly the same energy, can halve or double a heavy mass.", "Values are capped at 50 mₑ. A heavier mass is only rough, and the interpolation's noise can make it far too light.", "The magnetic cell is 4 times as large as the crystal's primitive cell. That folds the bands, so the next band can be the same one, brought from another wavevector.", "The remaining notes are on the crystal's structure and ground state.", "r²SCAN can choose the wrong magnetic order, or give one to a crystal that really has none."], "caution": "Some of these results are doubtful; see the notes after them.", "values": {"electron_mass_mₑ": 7.2, "electron_masses_by_direction_mₑ": {"in the ab plane": 7.6, "along c": 6.6}, "electron_density_of_states_mass_mₑ": 4.5, "effective_density_of_conduction_states_at_300_K_per_cm3": 2.4e+20, "distance_to_the_next_conduction_band_of_its_spin_eV": 0.07, "hole_mass_mₑ": 35, "hole_masses_by_direction_mₑ": {"in the ab plane": 24, "along c": "over 50"}, "hole_density_of_states_mass_mₑ": 17, "effective_density_of_valence_states_at_300_K_per_cm3": 1.7e+21, "distance_to_the_next_valence_band_of_its_spin_eV": 0.0}, "structure": {"cell": {"a": 7.516, "c": 7.235}, "sites": [["K", "3a", 0, 0, 0], ["Se", "3b", 0, 0, 0.5], ["F", "18h", 0.1133, 0.8867, 0.6493]], "relaxed_in": "r²SCAN", "starting_structure": "a calculated one from the Alexandria database"}, "ground_state": {"method": "r²SCAN", "program": "dft", "energy_above_hull_meV_per_atom": 48, "magnetic_order": "antiferromagnetic"}, "notes_on_the_results": {"notes": ["Holes: 23.7 mₑ in the ab plane and 450 along c, with a harmonic mean of 34.6. Their density-of-states mass, with all bands and valleys, is 16.9 mₑ. At the edge's own wavevector, the next band of its spin lies 0.32 eV lower. Among the states within 0.1 eV of the edge, that vertical distance falls to zero.", "The gap of these bands, 0.73 eV, is well under HSE06's, 1.74, so their edges may be other states than the real ones, or have other shapes.", "The remaining notes are on the crystal's structure and ground state.", "Where a spin is spread over several atoms, as here, the gap in r²SCAN was typically about half of HSE06's in our tests."], "on_the_method": {"known_error": "We have no test on magnets or on bands as narrow as its electrons' and holes', whose masses depend strongly on the functional, and whose real carriers often hop as small polarons."}}, "run_times": {"this_property": ["r²SCAN single point with band energies, 5 runs (32 atoms, 108 k-points, spin-polarised): from 10 s (bands at 1 k-point) to 2.9 min (bands at 320 k-points) on 16 vCPUs, summing to 7.2 min.", "BoltzTraP2, band interpolation and Boltzmann transport (32 atoms, 8 bands, 105 irreducible k-points): 4 s on 4 vCPUs (AMD EPYC).", "Together these used 1.9 vCPU-hours."]}}